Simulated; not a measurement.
{"formula": "SrAu2Zn6", "space_group": "P4/mmm", "property": "orbital make-up of the electronic states", "method": {"name": "r²SCAN, with Löwdin's projections of the states", "program": "our DFT code", "known_error": "In our tests on 61 crystals, our DFT code and VASP agreed within 0.05 eV on a centre and 1 point on a share nine times in ten, but another choice of orbitals often changes a share by 10 to 60% of itself, and typically moves a centre by 0.1 eV, or by 0.3 for an early metal's d and 0.7 for a metal's p."}, "notes": ["Our DFT code projects the states on free atoms' orbitals, made orthogonal by Löwdin's method, and our own script averages over energy, so counts and shares are approximate.", "A shell's centre is the mean energy of the middle 80% of its filled states, over all its element's atoms, and its marks are the means around their 10% and 90% points. Its count includes its share of the bonds, so a formally empty shell has one too.", "In our tests against measurement (in arXiv:1505.05245 and arXiv:2007.11150), r²SCAN put the d states of Zn and Cd 1.6 to 3.2 eV too high.", "Energies are from the Fermi level, and states are counted down to −12 eV, or −17 for Zn 3d. A shell may have gaps between its marks, so its centre is a mean and needn't be a level. Weight in a distant band can pull a mark far out, and the centre too.", "Densities of states are of both spins, and are converged to about 5%, except beside narrow peaks and in dips. Those at the Fermi level are averaged over about 0.1 eV, so beside a steep edge they take in its tail.", "The empty d shell of Sr is projected on for the shares, and not for the counts.", "The d shell of Sr is wide enough to take in part of the neighbours' states, so its weight at the Fermi level can be too high.", "These states are calculated without spin–orbit coupling, which would split Au 5d."], "caution": "Some of these results are doubtful; see the notes after them.", "structure": {"cell": {"a": 4.203, "c": 9.19}, "sites": [["Sr", "1a", 0, 0, 0], ["Au", "2h", 0.5, 0.5, 0.1512], ["Zn", "1b", 0, 0, 0.5], ["Zn", "1d", 0.5, 0.5, 0.5], ["Zn", "4i", 0, 0.5, 0.3209]], "relaxed_in": "r²SCAN", "starting_structure": "a calculated one from the Alexandria database"}, "values": {"filled_shells": {"Au 5d": {"electrons_per_atom": 9.8, "centre_eV": -4.84, "lower_mark_eV": -6.1, "upper_mark_eV": -3.7}, "Zn 3d": {"electrons_per_atom": 10.0, "centre_eV": -7.74, "lower_mark_eV": -8.4, "upper_mark_eV": -7.2}}, "states_at_the_fermi_level_per_eV_per_atom": 0.27, "mean_states_per_eV_per_atom_in_ranges_from_the_fermi_level": {"−1.5 to 0 eV": 0.33, "−0.3 to 0 eV": 0.3, "0 to 0.3 eV": 0.27, "0 to 1.5 eV": 0.28}, "shares_at_the_fermi_level_percent": {"Sr 4d": 19, "Au 5d": 5, "Zn 3d": 1, "the rest": 75}, "states_at_the_fermi_level_per_eV_per_atom_of_its_element": {"Sr 4d": 0.46, "Au 5d": 0.064, "Zn 3d": 0.005}}, "ground_state": {"method": "r²SCAN", "program": "our DFT code", "energy_above_hull_meV_per_atom": 72, "magnetic_order": "none"}, "notes_on_the_results": {"notes": ["Within 1.5 eV of the Fermi level the density of states, per eV and atom and averaged over about 0.1 eV, is highest (0.38) at −0.75 eV. Within 1.5 eV of the Fermi level it is lowest (0.26) at +0.75 eV.", "The rest of the states lies in shells that aren't named, such as most elements' outer s, or in no orbital, as between the atoms. At the Fermi level it is so large that the named shells are a poor description. Most metals' empty p shells aren't projected on, so their neighbours' counts and shares take in part of that weight."]}, "run_times": {"this_property": ["Our DFT code, r²SCAN single point with density of states, 2 runs (9 atoms, 324 k-points, 1,792-point k-mesh for the density of states): 14 s each on 16 vCPUs (AMD EPYC).", "Of these, the runs added for the analysis of the shells (methods run: r²SCAN) used 3.7 vCPU-minutes.", "Of these, the runs added for the analysis of the Fermi level (methods run: r²SCAN) used 3.7 vCPU-minutes.", "A calculation may also rest on runs that weren't added for it."]}}